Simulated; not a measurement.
{"formula": "SnGe3Se4", "space_group": "Pm", "property": "band gap under pressure", "method": {"name": "r²SCAN+rVV10, from cells of slightly less and more volume with the shape and atoms relaxed, at 0 K", "program": "dft", "known_error": "In our tests of r²SCAN on nine mostly stiff crystals without moments, the gap's dE/d ln V was on average 1.0 eV from the measured one and its dE/dP 7 meV per GPa, though a soft crystal's error per GPa can be many times that."}, "notes": ["Its molecules, chains or layers are only weakly bound to one another, so the modulus, and any slope per GPa, is rough.", "The slopes leave out spin–orbit coupling, which can change them."], "caution": "The crystal's structure or ground state is in some doubt; see the notes after the results.", "values": {"gap_slope_with_pressure_meV_per_GPa": null, "gap_slope_with_log_volume_eV": null, "least_direct_gap_slope_with_log_volume_eV": 1.77, "hydrostatic_bulk_modulus_GPa": 26.7}, "structure": {"cell": {"a": 4.566, "b": 3.876, "c": 11.079, "beta": 90.21}, "sites": [["Sn", "1a", 0, 0, 0], ["Ge", "1a", 0.2715, 0, 0.5082], ["Ge", "1b", 0.5188, 0.5, 0.265], ["Ge", "1b", 0.7759, 0.5, 0.757], ["Se", "1a", 0.4085, 0, 0.7345], ["Se", "1a", 0.8878, 0, 0.2455], ["Se", "1b", 0.4122, 0.5, 0.0387], ["Se", "1b", 0.9045, 0.5, 0.5341]], "relaxed_in": "r²SCAN+rVV10", "starting_structure": "a calculated one from the Open Quantum Materials Database"}, "ground_state": {"method": "r²SCAN+rVV10", "program": "dft", "energy_above_hull_meV_per_atom": 30, "band_gap_eV": 0.98, "band_gap_with_spin_orbit_eV": 0.93, "magnetic_order": "none"}, "notes_on_the_results": {"notes": ["With 2% less and more volume (steps of 0.02 in ln V), and the shape and atoms relaxed, the pressure changes by +0.57 and −0.50 GPa, which is a bulk modulus of 26.7 GPa. Each 1% of volume changes a by 0.58%, b by 0.03% and c by 0.39%, and the angles too.", "The r²SCAN+rVV10 gap changes by −65 meV when squeezed and by +50 meV when stretched. Those make no single slope, as the bottom of the conduction bands moves to another k-point when squeezed. The squeezed side alone gives a dE/d ln V of 3.26 eV and the stretched side 2.51, and neither counts as a result.", "The least direct gap changes by −33 meV when squeezed and by +37 meV when stretched, so its dE/d ln V is 1.77 eV and its dE/dP is −66.0 meV per GPa.", "The remaining notes are on the crystal's structure and ground state.", "At its size, the gap in r²SCAN+rVV10 is typically 20 to 40% too narrow, by our tests, and can be under half the real one."]}, "run_times": {"this_property": ["r²SCAN+rVV10 relaxation in a fixed cell, 7 runs (8 atoms, 196 k-points): from 9 s (1 step) to 28 s (7 steps) on 16 vCPUs (AMD EPYC), summing to 2.5 min.", "r²SCAN+rVV10 single point with band energies (8 atoms, 120 k-points, bands at 60 k-points): 9 s on 16 vCPUs (AMD EPYC).", "r²SCAN+rVV10 single point with band energies, 2 runs (8 atoms, 50 k-points): 15 s (bands at 61 k-points) and 17 s (bands at 60 k-points) on 4 vCPUs (AMD EPYC).", "Together these used 44 vCPU-minutes."]}}